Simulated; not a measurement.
{"material": "amorphous Si₇₄C₂₆ at 2.414 g/cm³", "nominal_atomic_percent": {"C": 26.0, "Si": 74.0}, "how_its_cells_were_made": "Learned potentials (NEPs) cooled 6 melts of about 100 atoms (starting temperature 2900 to 3700 K) at 6.6 to 28 K/ps, at the stated density. Of several coolings of each, the amorphous one of lowest energy was annealed by the learned potential PET-MAD. The amorphous ones were 6 from the NEP fitted to PBEsol. VASP, in r²SCAN+rVV10 without spin, then relaxed each glass's atoms at 0 K. Springs hindered gas molecules from forming while it was hot. The density is an input. So fast a quench leaves far more dangling bonds than a real film has, and the composition may really crystallise or unmix.", "cell": "Number 5 of 6. One cell's values scatter about the glass's.", "atoms_in_the_cell": {"C": 26, "Si": 74}, "structure": {"method": "A learned potential's quench, last relaxed in r²SCAN+rVV10 by our DFT code.", "cubic_cell_side_angstrom": 11.803, "positions_angstrom": {"C": [[5.07, 3.16, 2.31], [1.62, 10.11, 7.81], [0.09, 10.71, 5.21], [7.9, 2.47, 3.72], [11.36, 11.28, 10.96], [0.82, 1.25, 7.16], [6.79, 2.66, 11.24], [5.02, 0.34, 11.12], [11.76, 8.62, 9.77], [2.69, 10.16, 10.57], [3.4, 3.08, 11.59], [8.53, 5.99, 6.95], [7.36, 0.62, 8.81], [1.13, 7.8, 5.5], [10.38, 2.15, 9.61], [5.73, 9.66, 9.39], [9.03, 2.57, 6.99], [3.91, 0.2, 8.11], [8.8, 9.84, 10.27], [1.2, 3.81, 9.04], [6.01, 5.23, 0.03], [10.08, 11.34, 7.89], [1.67, 1.14, 9.68], [1.89, 0.52, 0.7], [9.07, 4.06, 0.18], [8.47, 4.69, 9.34]], "Si": [[6.6, 8.25, 4.85], [5.28, 8.26, 8.06], [10.0, 3.94, 10.29], [1.43, 11.62, 10.87], [11.55, 8.04, 11.62], [3.26, 5.72, 7.14], [1.1, 5.96, 0.25], [8.85, 8.86, 5.32], [10.66, 9.7, 4.06], [5.42, 9.45, 1.19], [4.63, 1.28, 2.46], [1.83, 9.02, 9.3], [4.27, 3.64, 6.65], [5.24, 3.51, 0.39], [8.58, 9.84, 0.46], [9.39, 7.52, 0.37], [4.33, 10.92, 9.8], [9.79, 3.08, 3.7], [4.63, 11.45, 6.43], [10.41, 2.28, 5.71], [6.54, 3.84, 3.29], [6.22, 4.34, 5.65], [2.9, 2.94, 4.88], [3.59, 1.24, 0.39], [3.09, 9.43, 0.54], [1.2, 4.65, 7.3], [7.96, 1.03, 2.35], [6.11, 1.49, 9.99], [6.03, 8.53, 10.91], [2.04, 0.15, 8.08], [1.04, 9.51, 6.25], [3.03, 7.1, 0.81], [0.34, 2.11, 8.85], [11.28, 1.31, 2.88], [4.79, 6.56, 11.15], [3.52, 7.07, 9.06], [7.44, 10.53, 9.13], [11.22, 0.17, 6.49], [6.06, 11.7, 1.11], [0.03, 6.64, 6.6], [0.87, 2.75, 6.0], [6.9, 0.34, 6.85], [9.13, 5.51, 1.44], [5.8, 7.59, 2.73], [11.29, 7.03, 8.85], [3.01, 7.34, 5.34], [3.49, 4.12, 2.9], [10.58, 1.22, 11.26], [3.46, 0.7, 4.5], [6.72, 6.54, 6.54], [0.26, 5.11, 10.02], [1.63, 10.81, 1.81], [2.69, 2.76, 9.82], [8.45, 2.24, 0.42], [6.84, 5.71, 1.77], [9.67, 6.63, 5.61], [0.59, 1.91, 0.95], [8.2, 8.02, 10.29], [8.97, 6.47, 8.74], [8.57, 10.42, 7.06], [7.48, 4.36, 10.93], [9.17, 1.23, 8.43], [7.59, 2.31, 5.68], [8.39, 4.23, 7.53], [11.41, 10.21, 0.75], [4.42, 2.07, 8.44], [4.65, 9.1, 5.96], [2.03, 3.8, 1.01], [3.65, 6.57, 3.09], [10.56, 10.25, 9.61], [0.37, 7.68, 3.63], [1.19, 11.72, 3.97], [9.83, 11.2, 2.36], [10.32, 5.52, 3.53]]}}, "density": {"method": "It's an input.", "g_per_cm3": 2.41}, "pressure": {"method": "The static pressure at that density, in r²SCAN+rVV10 by our DFT code.", "known_error": "It was within 1.5 GPa of VASP's in 19 films. It depends on the quench, and isn't a prediction of a deposited film's stress.", "gpa": -4.9}, "thermal_conductivity": {"method": "Calculated by the harmonic theory of Allen and Feldman, in r²SCAN+rVV10 without spin, by our plane-wave PAW DFT code. That relaxed the cell's atoms again at its volume, to 0.003 eV/Å, and found its force constants by perturbation theory, at 500 eV and the k-point (¼, ¼, ¼). They were interpolated to 4×4×4 wavevectors, with the long-ranged forces of the Born charges. A mode's diffusivity sums its couplings to the others by the heat flux, and we gave that sum's delta function a Gaussian's standard deviation of 1.3 meV, which is four spacings of the lower half of the modes. The modes have Bose–Einstein statistics, and the structure is frozen at every temperature. Anharmonicity, the long free paths of sound waves, any electrons' heat and a film's interfaces are left out.", "known_error": "It failed its check, and can read far too low. For 17 films of silicon nitride, silicon and carbon at room temperature, it gave a median 0.7 of the measured value, and 0.4 to 1.0 for eight in ten. It told them apart no better than one constant does. Hydrogenated silicon came out at a third of the measured value, and a bulk diamond-like carbon at under a tenth. Three carbon films read 0.8 to 1.5 at room temperature, and 0.4 to 0.9 at 100 K.", "cautions": ["Some of these results are doubtful; see the notes after them."], "at_300_k_w_per_m_k": 0.821, "along_x_y_and_z_at_300_k_w_per_m_k": [0.837, 0.866, 0.761], "by_temperature_w_per_m_k": {"100 K": 0.429, "150 K": 0.605, "200 K": 0.712, "250 K": 0.779, "300 K": 0.821, "400 K": 0.87, "500 K": 0.895, "600 K": 0.91}, "notes_on_the_results": {"cautions": ["In this cell, halving or doubling the Gaussian changes the value at 100 K by 17%."]}}, "dielectric_response": {"method": "Perturbation theory in r²SCAN+rVV10 by our DFT code, on a shifted 2×2×2 mesh, with the ions' part from the harmonic modes at Γ. One soft mode can dominate that part in a cell.", "known_error": "These weren't checked against measurements, and defect levels in a quenched cell's gap can inflate them. In 16 cells the electronic constant was a median 7% above that of a method in VASP, and the static one 11%.", "electronic_dielectric_constant": 14.1, "static_dielectric_constant": 16.8, "mean_born_charges_e": {"C": -3.01, "Si": 1.06}}, "run_times": ["r²SCAN+rVV10 relaxation, perturbation theory with a field and Allen–Feldman sums in our DFT code (100 atoms): 805 s on 16 vCPUs (AMD EPYC)."]}